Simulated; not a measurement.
{"formula": "ZnS", "space_group": "P3m1", "property": "effective masses", "method": {"name": "r²SCAN without spin–orbit coupling or phonons, as the bare bands' conductivity masses, averaged over each edge's carriers at 300 K", "program": "The DFT code and BoltzTraP2 26.3.1", "known_error": "In our tests against HSE06 with spin–orbit coupling, r²SCAN's mean masses were 8% off for the electrons of 12 semiconductors and 13% off for the holes of nine, which were mostly too light."}, "notes": ["A carrier's mass is the harmonic mean over directions.", "The distance to the next band is the least at one k-point, among the states within 0.1 eV of the edge.", "Spin–orbit coupling splits a degenerate valence top, and can make the holes' density-of-states mass lighter.", "The remaining notes are on the crystal's structure and ground state.", "The gap in r²SCAN is typically 20 to 30% too narrow, by our tests."], "structure": {"cell": {"a": 3.81, "c": 62.276}, "sites": [["Zn", "1a", 0, 0, 0], ["Zn", "1a", 0, 0, 0.1001], ["Zn", "1a", 0, 0, 0.25], ["Zn", "1a", 0, 0, 0.4], ["Zn", "1a", 0, 0, 0.55], ["Zn", "1a", 0, 0, 0.6999], ["Zn", "1a", 0, 0, 0.8], ["Zn", "1b", "1/3", "2/3", 0.05], ["Zn", "1b", "1/3", "2/3", 0.2], ["Zn", "1b", "1/3", "2/3", 0.35], ["Zn", "1b", "1/3", "2/3", 0.4501], ["Zn", "1b", "1/3", "2/3", 0.6], ["Zn", "1b", "1/3", "2/3", 0.75], ["Zn", "1b", "1/3", "2/3", 0.9], ["Zn", "1c", "2/3", "1/3", 0.1501], ["Zn", "1c", "2/3", "1/3", 0.3], ["Zn", "1c", "2/3", "1/3", 0.5], ["Zn", "1c", "2/3", "1/3", 0.65], ["Zn", "1c", "2/3", "1/3", 0.85], ["Zn", "1c", "2/3", "1/3", 0.95], ["S", "1a", 0, 0, 0.0375], ["S", "1a", 0, 0, 0.1376], ["S", "1a", 0, 0, 0.2875], ["S", "1a", 0, 0, 0.4375], ["S", "1a", 0, 0, 0.5875], ["S", "1a", 0, 0, 0.7374], ["S", "1a", 0, 0, 0.8375], ["S", "1b", "1/3", "2/3", 0.0876], ["S", "1b", "1/3", "2/3", 0.2375], ["S", "1b", "1/3", "2/3", 0.3874], ["S", "1b", "1/3", "2/3", 0.4875], ["S", "1b", "1/3", "2/3", 0.6375], ["S", "1b", "1/3", "2/3", 0.7875], ["S", "1b", "1/3", "2/3", 0.9375], ["S", "1c", "2/3", "1/3", 0.1875], ["S", "1c", "2/3", "1/3", 0.3375], ["S", "1c", "2/3", "1/3", 0.5375], ["S", "1c", "2/3", "1/3", 0.6874], ["S", "1c", "2/3", "1/3", 0.8874], ["S", "1c", "2/3", "1/3", 0.9875]], "relaxed_in": "r²SCAN", "starting_structure": "a calculated one from the Materials Project"}, "values": {"electron_mass_mₑ": 0.22, "electron_masses_by_direction_mₑ": {"in the ab plane": 0.21, "along c": 0.23}, "electron_density_of_states_mass_mₑ": 0.2, "effective_density_of_conduction_states_at_300_K_per_cm3": 2.3e+18, "conduction_bottom_at": "Γ", "distance_to_the_next_conduction_band_eV": 0.01, "hole_mass_mₑ": 1.4, "hole_masses_by_direction_mₑ": {"in the ab plane": 1.1, "along c": 2.5}, "hole_density_of_states_mass_mₑ": 1.9, "effective_density_of_valence_states_at_300_K_per_cm3": 6.7e+19, "valence_top_at": "Γ", "distance_to_the_next_valence_band_eV": 0.0}, "measured": ["Measured on ZnS (phase not stated): electron mass 0.28 m_e (300 K).", "Measured on ZnS (wurtzite, P63mc): electron mass 0.28 m_e (in the basal plane).", "Measured on ZnS (wurtzite, P63mc): electron mass 0.28 m_e (along c).", "Measured on ZnS (phase not stated): electron mass 0.28 m_e (at Γ).", "Measured on ZnS (wurtzite, P63mc): electron mass 0.27 m_e (in the basal plane).", "Measured on ZnS (phase not stated): hole mass 0.58 m_e (300 K, zincblende and wurtzite not distinguished).", "Measured on ZnS (α, P63mc): hole mass 0.5 m_e (in the basal plane).", "Measured on ZnS (wurtzite, P63mc): hole mass 1.4 m_e (along c, A valence band).", "Measured on ZnS (phase not stated): hole mass 0.59 m_e.", "Measured on ZnS (wurtzite, P63mc): hole mass 0.51 m_e (in the basal plane).", "Measured on ZnS (phase not stated): hole mass 1.4 m_e (along c).", "Measured on ZnS (phase not stated): hole mass 0.58 m_e.", "Measured on ZnS (hexagonal): hole mass 0.49 m_e (in the basal plane, heavy hole).", "Measured on ZnS (wurtzite, P63mc): hole mass 1.4 m_e (along c, top valence band (Γ9), approximate)."], "ground_state": {"method": "r²SCAN", "program": "dft", "energy_above_hull_meV_per_atom": 0, "magnetic_order": "none"}, "notes_on_the_results": {"notes": ["Two bands meet at the valence top, to within 5 meV."]}, "run_times": {"this_property": ["r²SCAN single point with band energies, 8 runs (40 atoms, 36 k-points): from 17 s (bands at 16 k-points) to 2.6 min (bands at 160 k-points) on 16 vCPUs (AMD EPYC), summing to 11 min.", "BoltzTraP2, band interpolation and Boltzmann transport (40 atoms, 29 bands, 137 irreducible k-points): 37 s on 4 vCPUs (AMD EPYC).", "Together these used 3.1 vCPU-hours."]}}